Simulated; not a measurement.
{"title": "Diffusion of Nb through OsAl, by Al vacancies", "series": ["Guests in OsAl, on the Al site", "Nb in intermetallic compounds, on a host atom's site"], "method": "Plane-wave PAW DFT in our DFT code, in a neutral periodic cell of the ideal crystal, of fixed size, at 0 K, with no zero-point energy or spin–orbit coupling. The learned potentials PET-MAD-S 1.6 and PET-OMat-S 1.0 proposed starting structures, and give none of the values. r²SCAN relaxed them with quicker settings: a 2×2×2 k-mesh, a smearing of 0.2 eV, coarser grids, larger cores for a host's late metals, and plane waves that fade out around 390 eV. r²SCAN's energies are single points at those structures, on a 5×5×5 mesh (interpolated from a coarser one) with that cutoff at 570 eV and a search for lower electronic and magnetic states, and are extrapolated from a smearing of 0.1 eV to none. PBEsol, RPBE and optB86b-vdW gave single points on the coarse mesh, with spin only where r²SCAN has moments and with those structures stretched to each one's own lattice, and take r²SCAN's correction for the mesh. As a second code, VASP repeated r²SCAN's single points on the coarse mesh, at 600 eV and with its own PAW datasets, and takes the same correction. It's left out where its run seems to have lost the guest's moment, or didn't converge.", "search": "As the barrier was high, each potential led a search of its own. In the one that is kept, the potential found 12 forms and tried 51 paths between them. Over both, r²SCAN made 37 relaxations, screened the saddles that could matter by single points, and made 12 climbing-image elastic bands, from bent starts. No saddle's vibrations were calculated. The search allows one vacancy, within 5.4 Å of the guest, and at most one host atom on a wrong site, so it leaves out clusters of vacancies. This is diffusion through the perfect lattice, while in a real film grain boundaries are often much faster.", "definitions": "The migration barrier is the highest saddle of the lowest path found on which the guest can travel without end, over the defect's lowest form. The pair has to travel as a whole, so the vacancy must also get round the guest, or leave it and come back. A binding energy is positive where the two attract. The activation energies are the highest saddle over the lone guest on its site, with and without the cost of making the vacancy, and hold at low temperature while few guests are paired. But where a vacancy costs less than the binding energy, most guests on these sites are paired in equilibrium, so the one with equilibrium vacancies counts from the pair, and equals the migration barrier. Clusters aren't allowed for. A guest that prefers another sort of site has to pay that difference too. A removed host atom goes to a reservoir at either of two limits. Each is where the host meets that pure element (hexagonal close-packed Os; face-centred cubic Al) or, if that comes first, where the other element's vacancies cost nothing. Each method has its own limits, which are named as in r²SCAN. These are outer bounds, which ignore antisites, the host's other compounds and any that the guest would form. A relaxation volume is by how much the defect would swell a free crystal, and directions are on the conventional cell's three axes.", "known_errors": "Against measurements, the main method's activation energies with equilibrium vacancies, taken at a pure element's chemical potential or midway between the two and not at these records' narrower limits, were 51% off on average (2.25 eV, and at worst 101% too high, for Mo in MoSi₂) for 10 cases in TiC, ZrC, NbC, NiAl, MoSi₂, TiSi₂, CoSi₂ and TiN, and 9 were too high. That misses our mark for the values. The other functionals erred alike. The cell's size and the search's limits explain a part. The rest, which wasn't tested, is probably that real samples are off stoichiometry, and diffuse by clusters of defects or along boundaries. So diffusion in a real film may be many decades faster. The barrier wasn't checked apart from the other terms. In tests, a final mesh 1.6 times as dense moved 9 barriers by 0.01 eV on average (0.4% of their size, and 0.03 eV at most), and 21 vacancies' formation energies by 0.03 eV on average (1.4% of their size, and 0.13 eV at most). Cells of twice the size moved 14 barriers by 0.09 eV on average (3.0% of their size, and 0.39 eV at most), and 12 vacancies' formation energies by 0.07 eV on average (2.3% of their size, and 0.29 eV at most). VASP in our DFT code's place moved 7 barriers by 0.01 eV on average (0.3% of their size, and 0.02 eV at most), and 4 vacancies' formation energies by 0.01 eV on average (0.3% of their size, and 0.02 eV at most). The search can miss a lower path or form. Of 53 routes that a test searched again, twice as hard and with other potentials, 4 ended with a saddle or a resting form over 0.1 eV lower, and 2 with one that much higher, by up to 23% of the barrier. Binding energies are less sure in proportion. The denser mesh moved 7 of them by 0.03 eV on average (9% of their size, and 0.06 eV at most), and the larger cells moved 10 by 0.04 eV (10%, and 0.14 eV at most).", "host": {"name": "OsAl", "structure": "CsCl type", "space_group": "Pm-3m (221)", "r²SCAN lattice constants, Å": [2.998, 2.998, 2.998], "r²SCAN bulk modulus, GPa": 253, "supercell": "108 sites, at least 12.72 Å from their images", "formation energy, eV per atom": {"r²SCAN": -0.44, "PBEsol": -0.35, "RPBE": -0.36, "optB86b-vdW": -0.37, "r²SCAN in VASP": -0.45}, "r²SCAN mean Bader charges, e": {"Os": -2.29, "Al": 2.29}, "r²SCAN chemical potentials, in eV from the pure elements'": {"Os-rich": {"Os": 0.0, "Al": -0.89}, "Al-rich": {"Os": -0.89, "Al": 0.0}}}, "values": {"migration barrier, eV": {"r²SCAN": 4.88, "PBEsol": 4.69, "RPBE": 4.4, "optB86b-vdW": 4.48, "r²SCAN in VASP": 4.87}, "vacancy's formation energy, eV": {"against pure Al": {"r²SCAN": 3.09, "PBEsol": 3.01, "RPBE": 2.78, "optB86b-vdW": 2.98, "r²SCAN in VASP": 3.13}, "Os-rich": {"r²SCAN": 2.2, "PBEsol": 2.31, "RPBE": 2.06, "optB86b-vdW": 2.25, "r²SCAN in VASP": 2.22}, "Al-rich": {"r²SCAN": 3.09, "PBEsol": 3.01, "RPBE": 2.78, "optB86b-vdW": 2.98, "r²SCAN in VASP": 3.13}}, "activation energy with equilibrium vacancies, eV": {"Os-rich": {"r²SCAN": 7.04, "PBEsol": 6.92, "RPBE": 6.38, "optB86b-vdW": 6.65, "r²SCAN in VASP": 7.04}, "Al-rich": {"r²SCAN": 7.92, "PBEsol": 7.62, "RPBE": 7.1, "optB86b-vdW": 7.39, "r²SCAN in VASP": 7.95}}, "the lone vacancy": "It rebuilds itself, which gains 1.41 eV in r²SCAN with the quicker settings. Empty or shared site: Os. An atom of Os stands on a site of Al.", "binding energy of the lowest pair, eV": {"r²SCAN": 0.05, "PBEsol": 0.08, "RPBE": 0.08, "optB86b-vdW": 0.07, "r²SCAN in VASP": 0.05}, "activation energy at a fixed concentration of vacancies, eV": {"r²SCAN": 4.83, "PBEsol": 4.61, "RPBE": 4.32, "optB86b-vdW": 4.41, "r²SCAN in VASP": 4.82}, "the path's highest hop that moves the guest": {"in which": "the guest moves 2.84 Å", "its top over the lowest pair, eV": {"r²SCAN": 4.88, "PBEsol": 4.69, "RPBE": 4.4, "optB86b-vdW": 4.48, "r²SCAN in VASP": 4.87}}, "directions": "That barrier is for travel in all three dimensions.", "agreement": "r²SCAN, PBEsol, RPBE and optB86b-vdW put the migration barrier from 4.40 to 4.88 eV, a spread of 10% of r²SCAN's value."}, "rates": {"about": "Each is log₁₀ of a rate in s⁻¹, as ν exp(−E/kT) with that functional's energy. ν is 4.8 THz, the frequency in a sine-shaped well of the limiting hop's r²SCAN height, length and mass. That leaves out the entropy and the number of equivalent hops, which can add two or more decades, and an error of 0.1 eV is 0.75 decades at 400 °C.", "one pair's passages over the highest saddle": {"100 °C": {"r²SCAN": -53.3, "PBEsol": -50.6, "RPBE": -46.7, "optB86b-vdW": -47.8}, "400 °C": {"r²SCAN": -23.9, "PBEsol": -22.4, "RPBE": -20.2, "optB86b-vdW": -20.9}, "800 °C": {"r²SCAN": -10.2, "PBEsol": -9.3, "RPBE": -8.0, "optB86b-vdW": -8.4}}}, "the lowest form, in r²SCAN": {"form": "The guest is on a site of Al, 0.1 Å from its centre. Empty or shared site: Os (2.5 Å from the guest). An atom of Os (4.8 Å from the guest) stands on a site of Al.", "guest's nearest atoms' distances, Å": {"Os": [2.62, 2.62, 2.63, 2.67, 2.67, 2.67, 2.68], "Al": [2.94, 2.94, 2.94, 3.05, 3.05, 3.06]}, "guest's Bader charge, e": 1.44, "guest's Bader volume, Å³": 12.2, "guest's moment, μB": 0.0, "relaxation volume, Å³": 3.8, "atoms around the guest (x y z from it, Å)": "Os 1.47 1.59 1.47; Os -1.59 -1.47 1.47; Os 1.48 -1.48 -1.60; Os -1.57 1.57 1.47; Os 1.48 1.57 -1.58; Os -1.58 -1.48 -1.58; Os -1.55 1.55 -1.55; Al -0.06 0.06 2.94; Al -0.06 -2.94 -0.05; Al 2.94 0.06 -0.05; Al -0.06 0.06 -3.05; Al -0.06 3.05 -0.06; Al -3.05 0.06 -0.06"}, "the highest saddle, in r²SCAN": {"on a hop in which": "the guest moves 2.84 Å", "guest's nearest atoms' distances, Å": {"Os": [2.45, 2.45, 2.47, 2.47]}, "guest's Bader charge, e": 1.38, "guest's Bader volume, Å³": 13.3, "guest's moment, μB": 0.0, "relaxation volume, Å³": 5.6, "atoms around the guest (x y z from it, Å)": "Os 1.82 0.00 1.64; Os -1.80 0.00 1.66; Os -1.66 0.00 -1.82; Os 1.68 0.00 -1.81; Al 0.01 1.48 2.96; Al 0.01 -1.48 2.96; Al -3.05 -1.50 -0.13; Al -3.05 1.50 -0.13; Al 3.06 -1.51 -0.13; Al 3.06 1.51 -0.13; Os -1.43 -2.84 1.34; Os -1.43 2.84 1.34; Os 1.44 -2.84 1.34; Os 1.44 2.84 1.34"}, "path": {"about": "Energies here are r²SCAN's with the quicker settings, over form A, which is the lowest with the final ones. These hops can be repeated without end, and each round advances the guest by 2.12 Å along [0 1 1] on average.", "forms": {"A": {"energy, eV": 0.0, "form": "The guest is on a site of Al, 0.1 Å from its centre. Empty or shared site: Os (2.5 Å from the guest). An atom of Os (4.8 Å from the guest) stands on a site of Al."}, "B": {"energy, eV": 1.33, "form": "The guest is on a site of Al, 0.05 Å from its centre. Empty site: Al (5.1 Å from the guest)."}, "C": {"energy, eV": 1.37, "form": "The guest is on a site of Al, 0.04 Å from its centre. Empty site: Al (4.2 Å from the guest)."}, "D": {"energy, eV": 1.47, "form": "The guest is on a site of Al, 0.08 Å from its centre. Empty site: Al (2.9 Å from the guest)."}}, "hops": [{"from": "A", "to": "B", "in which": "an atom of Os moves 2.13 Å", "top, eV": 2.06}, {"from": "B", "to": "C", "in which": "an atom of Al moves 3.11 Å", "top, eV": 4.23}, {"from": "C", "to": "D", "in which": "an atom of Al moves 3.09 Å", "top, eV": 4.12}, {"from": "D", "to": "D", "in which": "the guest moves 2.84 Å", "top, eV": 4.98}, {"from": "D", "to": "C", "in which": "an atom of Al moves 3.09 Å", "top, eV": 4.12}, {"from": "C", "to": "B", "in which": "an atom of Al moves 3.11 Å", "top, eV": 4.23}, {"from": "B", "to": "A", "in which": "an atom of Os moves 2.13 Å", "top, eV": 2.06}]}, "run_times": ["r²SCAN relaxation of the perfect supercell, in our DFT code (108 atoms): 31 s on 16 vCPUs (AMD EPYC).", "r²SCAN single points at the full cutoff, on the fine mesh with a search for lower electronic states, and on the coarse mesh, in our DFT code, 6 runs (107 to 108 atoms): 37 to 52 s each on one H100.", "single points in PBEsol, RPBE, optB86b-vdW, in our DFT code, 4 runs (107 to 108 atoms): 12 to 20 s each on one H100.", "relaxations of a reference crystal or molecule in each functional, in our DFT code, 8 runs (1 to 2 atoms): 6 to 20 s each on 8 vCPUs (AMD EPYC).", "a search for forms and paths with the learned potential PET-MAD-S 1.6, which only proposes structures (107 atoms): 930 s on 8 vCPUs (AMD EPYC).", "a stretch of the search for the lowest path, which is many r²SCAN relaxations and elastic bands, in our DFT code, 2 runs (107 atoms): 121 to 126 s each on one H100.", "a search for forms and paths with the learned potential PET-OMat-S 1.0, which only proposes structures (107 atoms): 500 s on 8 vCPUs (Intel Xeon).", "a search for single sites' forms with the learned potential PET-MAD-S 1.6, which only proposes structures, 2 runs (107 to 108 atoms): 53 to 162 s each on 4 vCPUs (Intel Xeon).", "r²SCAN relaxations of one site, in our DFT code, 2 runs (107 to 108 atoms): 82 to 105 s each on 8 vCPUs (AMD EPYC, AMD EPYC 9755)."]}